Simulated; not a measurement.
{"formula": "PoCl3F", "space_group": "C2/m", "property": "effective masses", "method": {"name": "r²SCAN+rVV10 without spin–orbit coupling or phonons, as the bare bands' conductivity masses, averaged over each edge's carriers at 300 K", "program": "The DFT code and BoltzTraP2 26.3.1"}, "notes": ["The layers lie in the ab plane.", "A carrier's mass is the harmonic mean over directions.", "The distance to the next band is the least at one k-point, among the states within 0.1 eV of the edge.", "Spin–orbit coupling on its heavy atoms can change the masses markedly.", "Values are capped at 50 mₑ. A heavier mass is only rough, and the interpolation's noise can make it far too light.", "Coordinates of k are in the reciprocal axes of the conventional cell.", "The remaining notes are on the crystal's structure and ground state.", "Nearly all the compounds of Po from which the hull is built are copies of like elements' compounds, so a missing competing phase is likelier than usual.", "Without spin–orbit coupling, the gap in r²SCAN+rVV10 of a compound of Pb, Bi or Po can be far wider than the real one, as it is in PbTe and Bi₂Te₃.", "With spin–orbit coupling a gap in r²SCAN+rVV10 is usually too narrow, so it needn't be nearer the real one than the gap without."], "caution": "Some of these results are doubtful; see the notes after them.", "values": {"electron_mass_mₑ": 1.2, "electron_masses_by_direction_mₑ": {"along b": 0.55, "at 17° from a": 1.9, "at 17° from the normal to the ab plane": 6.0}, "electron_mass_within_layers_mₑ": 0.87, "electron_density_of_states_mass_mₑ": 1.9, "effective_density_of_conduction_states_at_300_K_per_cm3": 6.3e+19, "conduction_bottom_at": "zone-boundary point k = (0, 0, 0.5)", "distance_to_the_next_conduction_band_eV": 0.85, "hole_mass_mₑ": 4.2, "hole_masses_by_direction_mₑ": {"along b": 2.0, "along a": 5.0, "normal to the ab plane": "over 50"}, "hole_mass_within_layers_mₑ": 2.8, "hole_density_of_states_mass_mₑ": 7.3, "effective_density_of_valence_states_at_300_K_per_cm3": 4.9e+20, "valence_top_at": "near k = (0.17, 0, −0.4)", "distance_to_the_next_valence_band_eV": 0.12}, "structure": {"cell": {"a": 9.766, "b": 8.22, "c": 7.436, "beta": 115.52}, "sites": [["Po", "4i", 0.1687, 0, 0.4324], ["Cl", "4i", 0.2151, 0, 0.1376], ["Cl", "8j", 0.0821, 0.3075, 0.329], ["F", "4i", 0.078, 0, 0.6906]], "relaxed_in": "r²SCAN+rVV10", "starting_structure": "a guess, made by putting other elements into another crystal's structure, with its cell estimated from like compounds, by learned potentials and a fit to DFT's volumes"}, "ground_state": {"method": "r²SCAN+rVV10", "program": "dft", "energy_above_hull_meV_per_atom": 71, "magnetic_order": "none"}, "notes_on_the_results": {"notes": ["The valence band comes within 0.02 eV of its top at the zone-boundary point k = (0, 0, 0.5) too.", "Holes, whose edge lies at a point near k = (0.17, 0, −0.4): 1.97 mₑ along b, 5.04 along a and 190 normal to the ab plane, with a harmonic mean of 4.22. Within the layers the mass runs from 1.97 mₑ along b to 5.05 along a, with a harmonic mean of 2.83. Their band comes within 0.02 eV of that edge at the zone-boundary point k = (0, 0, 0.5), where the gap counts as direct. Their density-of-states mass, with all bands and valleys, is 7.30 mₑ. At the edge's own wavevector, the next band lies 0.27 eV lower. Among the states within 0.1 eV of the edge, that vertical distance falls to about 0.12 eV."], "on_the_method": {"known_error": "We have no test on bands as narrow as its holes', whose masses depend strongly on the functional, and whose real carriers often hop as small polarons."}}, "run_times": {"this_property": ["r²SCAN+rVV10 single point with band energies, 5 runs (10 atoms, 36 k-points): from 9 s (bands at 63 k-points) to 46 s (bands at 320 k-points) on 16 vCPUs (Intel Xeon), summing to 2.1 min.", "r²SCAN+rVV10 single point with band energies (10 atoms, 36 k-points, bands at 1 k-point): 19 s on 4 vCPUs (Intel Xeon).", "BoltzTraP2, band interpolation and Boltzmann transport (10 atoms, 6 bands, 564 irreducible k-points): 7 s on 4 vCPUs (AMD EPYC).", "Together these used 35 vCPU-minutes."]}}